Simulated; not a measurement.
{"molecule": "Mo(CO)5(PF3)", "what": "The cross section and rate for the ionisation of pentacarbonyl(trifluorophosphine)molybdenum by electrons, with its polarisability, in the gas", "formula": "C5F3MoO5P", "ligands": {"CO": "carbonyl", "PF3": "trifluorophosphine"}, "about": "Each species is calculated as one molecule in vacuum, in its lowest form found. Molecules are chosen to fill series, and some have never been made.", "series": ["The ions of Mo(CO)5L (L neutral), in the gas", "The ions of Mo(CO)ₙ(PF3), in the gas"], "method": {"structure": "The lowest form found of the neutral, a singlet, from starts that the learned potential OrbMol-v2 proposed. It was relaxed in ωB97X-D3(BJ), in PySCF.", "cross_section": "The binary-encounter-Bethe (BEB) model of Kim and Rudd (Phys. Rev. A 50, 3954), a formula with no fitted constant, on the binding and kinetic energies of Hartree–Fock orbitals from PySCF 2.15.1. Those are in def2-TZVP. The level with the largest share (97%) of the orbital that ωB97X-D3(BJ)'s ion lacks is moved to ωB97M-V's vertical ionisation energy, as is any that lies above that, and the others keep Hartree–Fock's energies, which are often too deep. The rates depend strongly on those levels, so they're rougher than the peak. It's the total over all the ions that a collision gives, but leaves out excitation followed by autoionisation. Orbitals of like energies are listed together. Atoms beyond Ne have that basis uncontracted, and SBKJC core potentials, after Huo and Kim (Chem. Phys. Lett. 319, 576). Ionisation from those cores is left out.", "on_G₀W₀'s_levels": "The same sum, on ωB97X-D3(BJ)'s orbitals in that basis, with their binding energies from PySCF's G₀W₀ (density-fitted, by analytic continuation), and with no level moved. Each estimates a band of the photoelectron spectrum, without spin–orbit coupling, though beyond about 20 eV a real band often breaks up into satellites. Levels that DFT puts deeper than 40 eV only keep DFT's energies, and are marked so. A level's make-up is Löwdin's, in the free atoms' orbitals.", "dipole_and_polarisability": "ωB97M-V without its VV10 term, in PySCF, with all electrons in x2c-TZVPPall and diffuse functions. The polarisability is the electronic part alone, from the dipole in small static fields."}, "checks_against_measurements": ["On 1 measured peak cross section of a transition metal's compound, BEB on Hartree–Fock's levels is off by 0.30 Å² (2.0%), but that is too few to judge. BEB on G₀W₀'s levels is off by 9.7%.", "The rates, and the cross sections away from the peak, aren't checked.", "On 23 measured first photoelectron bands of transition metals' compounds (mostly closed shells), G₀W₀ is off by a mean of 0.25 eV (2.6%) and at most 0.7 eV, which passes the limit of 5% that was set beforehand. Their deeper levels aren't checked.", "On 16 measured polarisabilities (of hydrides, halides, three metallocenes and OsO4), ωB97M-V is off by a mean of 0.31 Å³ (3.6%), which passes the limit of 6% that was set beforehand, as do its trends. It had no case like this one, so this counts as unchecked."], "doubts": ["Some of these results are doubtful; see the notes after them."], "vertical_ionisation_energy_eV": {"ωB97M-V": 8.47, "PBE0-D3(BJ)": 8.79, "r²SCAN-D4": 8.88, "B2GP-PLYP-D3(BJ)": 8.86}, "Hartree–Fock_orbitals_[binding_eV,kinetic_eV,electrons]": [[9.1, 44.0, 2, "moved to the ionisation energy"], [9.3, 43.2, 4], [14.1, 46.3, 2], [16.3, 51.6, 4], [17.5, 53.8, 10], [18.0, 50.7, 14], [18.6, 90.7, 2], [19.0, 87.0, 4], [19.3, 50.9, 2], [20.2, 81.5, 4], [21.5, 68.4, 2], [22.1, 71.8, 12], [22.9, 59.5, 2], [25.6, 62.6, 2], [41.4, 77.7, 10], [45.0, 104.7, 4], [46.5, 92.7, 2], [50.3, 48.9, 6], [81.4, 32.6, 2], [310.0, 436.2, 10], [562.4, 794.4, 10], [717.2, 1013.4, 6]], "BEB_cross_section_Å²": {"10 eV": 0.434, "12 eV": 1.29, "15 eV": 2.45, "20 eV": 4.96, "30 eV": 11.6, "50 eV": 18.5, "70 eV": 21.1, "100 eV": 21.9, "200 eV": 19.1, "500 eV": 12.1, "1000 eV": 7.59}, "its_peak": {"eV": 98, "Å²": 21.9}, "BEB_rate_coefficient_for_Maxwellian_electrons_m³_per_s": {"kT = 2 eV": {"value": 5.9e-16, "with_the_methods'_highest_and_lowest_ionisation_energies": [5.3e-16, 5.9e-16]}, "kT = 3 eV": {"value": 3.8e-15, "with_the_methods'_highest_and_lowest_ionisation_energies": [3.5e-15, 3.8e-15]}, "kT = 5 eV": {"value": 2.2e-14, "with_the_methods'_highest_and_lowest_ionisation_energies": [2.1e-14, 2.2e-14]}, "kT = 10 eV": {"value": 1.2e-13, "with_the_methods'_highest_and_lowest_ionisation_energies": [1.2e-13, 1.2e-13]}}, "on_G₀W₀'s_levels": {"G₀W₀_levels_[binding_eV,kinetic_eV,electrons,make-up]": [[8.5, 46.6, 6, "65% Mo 4d"], [12.5, 53.4, 2, "31% F 2p, 21% P 3s"], [14.0, 53.5, 4, "40% C 2s, 28% C 2p"], [15.2, 53.2, 2, "25% O 2p, 22% Mo 4d"], [15.6, 52.5, 2, "28% Mo 4d, 25% O 2p"], [15.9, 56.0, 10, "65% O 2p, 27% C 2p"], [15.9, 92.8, 2, "99% F 2p"], [16.1, 82.1, 4, "74% F 2p"], [16.2, 54.0, 8, "57% O 2p, 30% C 2p"], [16.4, 52.6, 4, "48% O 2p, 28% C 2p"], [17.5, 80.6, 4, "95% F 2p"], [18.6, 63.5, 2, "65% F 2p"], [19.1, 70.4, 8, "45% O 2p"], [19.3, 75.2, 4, "59% F 2p"], [19.5, 56.6, 2, "28% O 2p, 27% C 2s"], [22.6, 62.4, 2, "56% F 2p, 24% P 3s"], [34.9, 78.9, 10, "57% O 2s"], [38.3, 105.4, 4, "88% F 2s"], [39.9, 90.1, 2, "75% F 2s"], [44.9, 49.2, 6, "96% Mo 4p", "DFT's"], [71.9, 32.9, 2, "93% Mo 4s", "DFT's"], [283.4, 435.4, 10, "99% C 1s", "DFT's"], [525.6, 793.7, 10, "100% O 1s", "DFT's"], [675.2, 1012.8, 6, "100% F 1s", "DFT's"]], "BEB_cross_section_Å²": {"10 eV": 0.687, "12 eV": 1.6, "15 eV": 2.98, "20 eV": 7.18, "30 eV": 15.3, "50 eV": 22.9, "70 eV": 25.6, "100 eV": 26.2, "200 eV": 22.5, "500 eV": 14.1, "1000 eV": 8.77}, "its_peak": {"eV": 92, "Å²": 26.3}, "BEB_rate_coefficient_for_Maxwellian_electrons_m³_per_s": {"kT = 2 eV": 8e-16, "kT = 3 eV": 5.1e-15, "kT = 5 eV": 2.9e-14, "kT = 10 eV": 1.6e-13}, "agreement": "Its first level, at 8.44 eV, is within 1% of ωB97M-V's vertical ionisation energy without its spin–orbit shift. Its peak is 20% above that on Hartree–Fock's levels, and its rate at kT = 3 eV is 34% above theirs."}, "in_ωB97M-V": {"dipole_moment_D": 0.62, "mean_polarisability_Å³": 21.9}, "atoms_in_ωB97X-D3(BJ)_Å": "Mo 0.000 0.000 0.000; C 1.521 1.354 0.272; O 2.359 2.112 0.421; C 0.869 -1.272 1.364; O 1.350 -1.979 2.118; C -1.531 -1.347 -0.283; O -2.380 -2.089 -0.446; C 1.062 -0.891 -1.519; O 1.646 -1.380 -2.366; C -1.064 0.905 1.511; O -1.653 1.414 2.343; F -1.497 2.850 -1.079; P -0.966 1.456 -1.555; F -0.105 1.958 -2.762; F -2.229 1.013 -2.367", "notes_on_the_results": {"doubts": ["ωB97M-V lies 0.32 eV outside the other functionals' range for the vertical ionisation energy, so the main value is unsure. In smaller compounds of transition metals where it did so, CCSD(T) usually lay towards the others."]}, "run_times": ["ωB97X-D3(BJ) relaxations of a neutral species, with its vibrations, and its single points in four functionals and with spin–orbit coupling, and its ions at that structure, its Hartree–Fock orbitals and its dipole in small fields, in PySCF (15 atoms): 4,144 s on 16 vCPUs (Intel Xeon).", "ωB97X-D3(BJ) single points of a neutral and its cation, with the neutral's Hartree–Fock orbitals and G0W0 levels, in PySCF (15 atoms): 474 s on 16 vCPUs (AMD EPYC)."]}